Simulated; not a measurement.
{"subject": "A step of wet etching: the Sc–O bond of Sc(OH)₂(H₂O)–OSi(OH)₃, attacked in water by F⁻, with 3 further water molecules", "context": "The cluster is a free molecule that stands for one site of a silicate of Sc, with no lattice to hold it. A metal starts with at most four neighbours here, fewer than it has in many solids, and so may react far more easily than its film. Its levels include its uptake of water, which is taken to be fast, so they aren't like for like with a nonmetal's. It can take up only the case's own few waters, which it shares with any second metal, so it may still have too few. The etchant is met in ammonium fluoride and buffered HF. Clusters and etchants are crossed systematically, so this needn't be a workable etch, and one step's rate isn't a film's etch rate.", "cluster_smiles": "O[Si](O)(O)[O:2][Sc:1]([OH])([OH])<-[OH2]", "etchant_smiles": "[F-:3]", "numbered_atoms": "1 is the centre, 2 leaves it, and 3 or an atom like it attacks. Protons on N, O, S and halogens are free to move, so the names are of the starting forms.", "total_charge": -1, "method": {"search": "A learned potential (OrbMol-v2), with a correction for the solvent that we fitted to DFT, searched at random for the complexes, intermediates and saddles, with protons passing directly or by way of the other molecules. It kept only paths on which the named etchant breaks the named bond, though a water may bind the centre too, and which leave the cluster's other bonds whole. So an attack by another of the molecules, on another bond or on a capping group may be faster. It also left out structures with a further bridge to a metal, which can be much lower. Most of that search ran on a quicker network that we taught to copy the potential, which then refined the lowest. A second search tried more of the waters on each metal, and other ways of sharing them and their protons, at the minima and saddles of the likelier paths, and a third did so again at those that then seemed to decide the barrier. DFT converged those that seemed clearly lower, and ωB97M-V chose among them. B3LYP-D4 binds each of a metal's ligands about 10 kJ/mol more weakly than ωB97M-V. That, and its liking for H₃O⁺, were then allowed for in choosing those forms, the paths and the side wells. All structures are closed shells, so no path by way of radicals, or of the solid's own electrons and holes, was searched.", "structures_and_vibrations": "B3LYP-D4 in PySCF, in a C-PCM continuum of water with SMD's radii (but at least 2 Å for metals), then converged the lowest candidates, followed each saddle downhill to both its ends by relaxations in short steps, and gave the vibrations, by differences of its forces. Its basis is def2-SVP on H to F, and def2-TZVP on heavier atoms without the main groups' f functions, with diffuse functions on N, chalcogens and halogens. Every structure, vibration and energy here is from DFT or beyond. ", "energies": "Final energies are single points by PySCF, in the def2-TZVPD basis with density fitting, in SMD's continuum of water at 25 °C, with SMD18's radii for Br and I and at least 2 Å for each metal. Elements past Kr have def2's scalar-relativistic core potentials, and there is no other relativity, no spin–orbit coupling and no counterpoise correction. The second continuum is C-PCM, with 1.2 times the van der Waals radii (1.32 Å for H, and at least 2.4 Å for metals) and no surface tensions. The values in a vacuum are on the same structures. There most ions with two or more negative charges don't bind their last electrons, which only the basis holds in. CCSD(T) is a composite estimate of its basis limit in a vacuum, with ωB97M-V's solvation energy added: Hartree–Fock in quadruple zeta, MP2's correlation extrapolated from triple and quadruple zeta (both by PySCF), and Psi4's DLPNO-CCSD(T) less its local MP2 in triple zeta, with its normal cut-offs, but for a tight one on pairs and looser ones on triples. The bases are jun-cc-pV(n+d)Z for H, B to F and Al to Cl, cc-pwCVnZ for the d block, and aug-cc-pwCVnZ less its highest diffuse shell for the heavier p block, with core potentials from Cu on. The d block's outer cores and the heavier p block's d shells are correlated, and other cores are frozen. On 14 small reactions of ours, the local approximation was 0.014 eV (0.6% of their mean size) from canonical CCSD(T) on average, and at most 0.04 eV (3%), and bound every complex a little too weakly.", "charges_and_bond_orders": "Charges, Wiberg's bond orders (both in intrinsic atomic orbitals) and frontier levels are ωB97M-V's in SMD. Atoms are numbered by their lines in that point's own structure, and angles are in degrees.", "free_energies": "A free energy adds to each method's energy the zero-point and thermal terms of a rigid rotor and harmonic oscillator, with Grimme's free-rotor entropy for soft modes, at 1 mol/L. Each state is the lowest arrangement that was found for it, with no symmetry number or entropy of conformers, so values are for one bond. Changes of conformer and of hydrogen bonds, the moves of protons away from an intermediate's centre or within the reactants' and products' complexes, and a metal's uptake of water are all taken to be fast.", "barriers_and_rates": "The barrier is the largest rise in free energy along the path, from the separate reactants, their complex, or any intermediate that is reached before that rise's top. B3LYP-D4, with estimated thermal terms, judges which minima off the path are so reached. But where such a minimum seemed deep enough to raise the barrier, and its way in lay within about 30 kJ/mol of that top, ωB97M-V at 25 °C settles it for all methods. Every method's barrier is along the path that is lowest by ωB97M-V, which needn't be its own lowest. Rates are Eyring's, with no tunnelling or recrossing. The continuum is that of pure water at 25 °C at every temperature, which is a rough stand-in for a hot or concentrated bath, and its own entropy is counted in the energy. Bringing molecules together costs a gas's entropy here, so a barrier from the separate reactants probably grows too fast with temperature, by roughly 15 kJ/mol in 100 K, and these rates give no reliable activation energy."}, "known_errors": "These calculations missed their check against measurements, in every method. On 31 measured rates of molecules in water, ωB97M-V's barriers are 13 kJ/mol (17%) off on average, which is over a hundredfold in rate. It orders 49 of 53 clearly different pairs of molecules' rates rightly, but its differences are about as far off as the measured ones are large. Against 19 etch rates of Si, Ge and their compounds, each taken as one site's barrier, it's 27 kJ/mol (30%) off, and orders only 16 of 21 clear pairs rightly, so it doesn't predict selectivities. Its 22 activation energies are 30 kJ/mol (51%) too low on average. No molecule tested an oxidation, fluoride's attack on Si, or any bond of Si or Ge but Si–O, and nothing tested HfO₂, ZrO₂, a low-k film or any III–V compound but AlN. For metals, ωB97M-V's barriers are 15 kJ/mol (29%) too low on average for eight exchanges on dissolved Al and Ga. Against nine etch rates of metals' oxides they are 44 (54%) too low, and order only 8 of 14 clear pairs rightly. In our own tests, three new searches in place of the one, with an earlier and less thorough way of following them up, moved 102 barriers by 4 kJ/mol (6%) on average, 13 of them by over 10, and by at most 26. Converging and vibrating the structures again in a triple-zeta basis on every atom moved 21 smaller cases' barriers by 1.2 kJ/mol (1.4%) on average, and by at most 4. The forces leave out the grid's response. Adding it, on a finer grid, moved 34 structures' free energies by 0.3 kJ/mol on average (0.4% of a typical barrier), and by at most 3.", "separate_reactants": {"about": "The zero of every level is the cluster alone at 1 mol/L, and the etchant together with its waters at 1 mol/L, each in the continuum. Its metal has taken up no more water there, so the other levels include any that it then binds.", "cluster": {"centre": "Sc6", "centre's_charge": 1.48, "centre's_neighbours": [{"atoms": "Sc6–O5", "group": "O(Si), which leaves", "length_ang": 1.986, "bond_order": 0.64, "charge": -1.02, "hydrogen_bonds_accepted": 0}, {"atoms": "Sc6–O7", "group": "OH", "length_ang": 1.944, "bond_order": 0.8, "charge": -0.92, "hydrogen_bonds_accepted": 0, "angle_from_the_leaving_atom": 112}, {"atoms": "Sc6–O8", "group": "OH", "length_ang": 1.941, "bond_order": 0.8, "charge": -0.92, "hydrogen_bonds_accepted": 0, "angle_from_the_leaving_atom": 113}, {"atoms": "Sc6–O9", "group": "OH₂", "length_ang": 2.166, "bond_order": 0.34, "charge": -0.72, "hydrogen_bonds_accepted": 0, "angle_from_the_leaving_atom": 92}], "highest_filled_eV": -10.788, "lowest_empty_eV": 0.459}, "etchant_with_its_waters": {"molecules": "F⁻ + 3 H₂O", "highest_filled_eV": -11.043, "imaginary_modes_counted_as_real_per_cm": ["44i"]}}, "mechanism": "binding first: the metal takes a new group, beside its waters or in place of one, and the bond breaks afterwards", "lowest_path_found": [{"point": "the reactants' complex", "molecules": "ScSiH₁₁O₉ + F⁻ + H₂O", "free_energy_at_25_C_kJ_per_mol": {"ωB97M-V": -44.1, "PBE0-D3(BJ)": -33.5, "r²SCAN-D4": -50.0, "LC-ωPBE-D3(BJ)": -32.2, "ωB97M-V in C-PCM": -62.0}, "energy_without_thermal_terms_by_ωB97M-V_kJ_per_mol": -136.1, "centre": "Sc6", "centre's_charge": 1.31, "centre's_neighbours": [{"atoms": "Sc6–O5", "group": "O(Si), which leaves", "length_ang": 2.002, "bond_order": 0.65, "charge": -1.0, "hydrogen_bonds_accepted": 0}, {"atoms": "Sc6–O7", "group": "OH", "length_ang": 2.046, "bond_order": 0.59, "charge": -0.91, "hydrogen_bonds_accepted": 1, "angle_from_the_leaving_atom": 94}, {"atoms": "Sc6–O8", "group": "OH", "length_ang": 1.989, "bond_order": 0.75, "charge": -0.93, "hydrogen_bonds_accepted": 0, "angle_from_the_leaving_atom": 100}, {"atoms": "Sc6–O9", "group": "OH₂", "length_ang": 2.285, "bond_order": 0.27, "charge": -0.76, "hydrogen_bonds_accepted": 0, "angle_from_the_leaving_atom": 92}, {"atoms": "Sc6–O11", "group": "OH₂", "length_ang": 2.281, "bond_order": 0.27, "charge": -0.75, "hydrogen_bonds_accepted": 0, "angle_from_the_leaving_atom": 91}, {"atoms": "Sc6–O12", "group": "OH₂", "length_ang": 2.295, "bond_order": 0.26, "charge": -0.71, "hydrogen_bonds_accepted": 0, "angle_from_the_leaving_atom": 170}]}, {"point": "saddle 1", "what": "Between the two ends of its descents, Sc6–F10 forms.", "unstable_mode_per_cm": "87i", "that_mode_mostly_changes": ["Sc6–F10"], "free_energy_at_25_C_kJ_per_mol": {"ωB97M-V": -14.0, "PBE0-D3(BJ)": -10.5, "r²SCAN-D4": -24.9, "LC-ωPBE-D3(BJ)": -5.4, "ωB97M-V in C-PCM": -30.9}, "energy_without_thermal_terms_by_ωB97M-V_kJ_per_mol": -109.2, "centre": "Sc6", "centre's_charge": 1.36, "centre's_neighbours": [{"atoms": "Sc6–O5", "group": "O(Si), which leaves", "length_ang": 2.049, "bond_order": 0.55, "charge": -1.01, "hydrogen_bonds_accepted": 1}, {"atoms": "Sc6–O7", "group": "OH₂", "length_ang": 2.236, "bond_order": 0.29, "charge": -0.77, "hydrogen_bonds_accepted": 0, "angle_from_the_leaving_atom": 88}, {"atoms": "Sc6–O8", "group": "OH", "length_ang": 2.007, "bond_order": 0.65, "charge": -0.9, "hydrogen_bonds_accepted": 1, "angle_from_the_leaving_atom": 90}, {"atoms": "Sc6–O9", "group": "OH₂", "length_ang": 2.23, "bond_order": 0.31, "charge": -0.73, "hydrogen_bonds_accepted": 0, "angle_from_the_leaving_atom": 158}, {"atoms": "Sc6–F10", "group": "F", "length_ang": 2.927, "bond_order": 0.08, "charge": -0.68, "hydrogen_bonds_accepted": 3, "angle_from_the_leaving_atom": 78}, {"atoms": "Sc6–O11", "group": "OH", "length_ang": 1.948, "bond_order": 0.83, "charge": -0.9, "hydrogen_bonds_accepted": 0, "angle_from_the_leaving_atom": 104}]}, {"point": "intermediate 1", "what": "an intermediate with the bond whole, and a new group other than water on the metal", "molecules": "ScSiH₉O₈F⁻ + 2 H₂O", "free_energy_at_25_C_kJ_per_mol": {"ωB97M-V": -64.0, "PBE0-D3(BJ)": -54.5, "r²SCAN-D4": -68.9, "LC-ωPBE-D3(BJ)": -53.9, "ωB97M-V in C-PCM": -87.0}, "energy_without_thermal_terms_by_ωB97M-V_kJ_per_mol": -149.6, "centre": "Sc6", "centre's_charge": 1.34, "centre's_neighbours": [{"atoms": "Sc6–O5", "group": "O(Si), which leaves", "length_ang": 2.099, "bond_order": 0.46, "charge": -1.03, "hydrogen_bonds_accepted": 1}, {"atoms": "Sc6–O7", "group": "OH₂", "length_ang": 2.324, "bond_order": 0.24, "charge": -0.72, "hydrogen_bonds_accepted": 0, "angle_from_the_leaving_atom": 83}, {"atoms": "Sc6–O8", "group": "OH", "length_ang": 2.055, "bond_order": 0.57, "charge": -0.92, "hydrogen_bonds_accepted": 1, "angle_from_the_leaving_atom": 91}, {"atoms": "Sc6–O9", "group": "OH", "length_ang": 2.027, "bond_order": 0.63, "charge": -0.89, "hydrogen_bonds_accepted": 1, "angle_from_the_leaving_atom": 94}, {"atoms": "Sc6–F10", "group": "F", "length_ang": 1.977, "bond_order": 0.58, "charge": -0.65, "hydrogen_bonds_accepted": 0, "angle_from_the_leaving_atom": 164}, {"atoms": "Sc6–O11", "group": "OH₂", "length_ang": 2.3, "bond_order": 0.27, "charge": -0.74, "hydrogen_bonds_accepted": 0, "angle_from_the_leaving_atom": 86}], "imaginary_modes_counted_as_real_per_cm": ["12i"]}, {"point": "saddle 2", "what": "Between the two ends of its descents, H20 moves from O12 to O5 and H22 moves from O11 to O12.", "unstable_mode_per_cm": "919i", "that_mode_mostly_changes": ["O12–H22", "O11–H22"], "free_energy_at_25_C_kJ_per_mol": {"ωB97M-V": -30.3, "PBE0-D3(BJ)": -31.2, "r²SCAN-D4": -50.0, "LC-ωPBE-D3(BJ)": -26.8, "ωB97M-V in C-PCM": -56.8}, "energy_without_thermal_terms_by_ωB97M-V_kJ_per_mol": -103.4, "centre": "Sc6", "centre's_charge": 1.36, "centre's_neighbours": [{"atoms": "Sc6–O5", "group": "OH(Si), which leaves", "length_ang": 2.26, "bond_order": 0.28, "charge": -0.92, "hydrogen_bonds_accepted": 0}, {"atoms": "Sc6–O7", "group": "OH₂", "length_ang": 2.311, "bond_order": 0.25, "charge": -0.71, "hydrogen_bonds_accepted": 0, "angle_from_the_leaving_atom": 84}, {"atoms": "Sc6–O8", "group": "OH", "length_ang": 2.06, "bond_order": 0.56, "charge": -0.91, "hydrogen_bonds_accepted": 1, "angle_from_the_leaving_atom": 87}, {"atoms": "Sc6–O9", "group": "OH", "length_ang": 2.023, "bond_order": 0.64, "charge": -0.89, "hydrogen_bonds_accepted": 1, "angle_from_the_leaving_atom": 88}, {"atoms": "Sc6–F10", "group": "F", "length_ang": 1.954, "bond_order": 0.63, "charge": -0.63, "hydrogen_bonds_accepted": 0, "angle_from_the_leaving_atom": 172}, {"atoms": "Sc6–O11", "group": "OH₂", "length_ang": 2.178, "bond_order": 0.37, "charge": -0.84, "hydrogen_bonds_accepted": 0, "angle_from_the_leaving_atom": 82}], "other_changing_bonds": [{"atoms": "O5–H20", "length_ang": 1.082, "bond_order": 0.55}, {"atoms": "O11–H22", "length_ang": 1.184, "bond_order": 0.45}, {"atoms": "O12–H20", "length_ang": 1.391, "bond_order": 0.28}, {"atoms": "O12–H22", "length_ang": 1.242, "bond_order": 0.4}]}, {"point": "intermediate 2", "what": "an intermediate with the bond whole, and a new group other than water on the metal", "molecules": "ScSiH₉O₈F⁻ + 2 H₂O", "free_energy_at_25_C_kJ_per_mol": {"ωB97M-V": -34.3, "PBE0-D3(BJ)": -29.4, "r²SCAN-D4": -46.1, "LC-ωPBE-D3(BJ)": -26.2, "ωB97M-V in C-PCM": -62.9}, "energy_without_thermal_terms_by_ωB97M-V_kJ_per_mol": -125.7, "centre": "Sc6", "centre's_charge": 1.36, "centre's_neighbours": [{"atoms": "Sc6–O5", "group": "OH(Si), which leaves", "length_ang": 2.367, "bond_order": 0.22, "charge": -0.89, "hydrogen_bonds_accepted": 0}, {"atoms": "Sc6–O7", "group": "OH", "length_ang": 2.067, "bond_order": 0.56, "charge": -0.91, "hydrogen_bonds_accepted": 1, "angle_from_the_leaving_atom": 87}, {"atoms": "Sc6–O8", "group": "OH", "length_ang": 2.049, "bond_order": 0.59, "charge": -0.91, "hydrogen_bonds_accepted": 1, "angle_from_the_leaving_atom": 83}, {"atoms": "Sc6–O9", "group": "OH", "length_ang": 2.133, "bond_order": 0.43, "charge": -0.88, "hydrogen_bonds_accepted": 2, "angle_from_the_leaving_atom": 80}, {"atoms": "Sc6–F10", "group": "F", "length_ang": 1.945, "bond_order": 0.64, "charge": -0.63, "hydrogen_bonds_accepted": 0, "angle_from_the_leaving_atom": 174}, {"atoms": "Sc6–O11", "group": "OH₂", "length_ang": 2.287, "bond_order": 0.28, "charge": -0.73, "hydrogen_bonds_accepted": 0, "angle_from_the_leaving_atom": 84}]}, {"point": "saddle 3", "what": "Between the two ends of its descents, Sc6–O5 breaks.", "unstable_mode_per_cm": "52i", "that_mode_mostly_changes": ["O5–Sc6"], "free_energy_at_25_C_kJ_per_mol": {"ωB97M-V": -17.3, "PBE0-D3(BJ)": -16.5, "r²SCAN-D4": -31.0, "LC-ωPBE-D3(BJ)": -11.3, "ωB97M-V in C-PCM": -41.4}, "energy_without_thermal_terms_by_ωB97M-V_kJ_per_mol": -109.6, "centre": "Sc6", "centre's_charge": 1.39, "centre's_neighbours": [{"atoms": "Sc6–O5", "group": "OH(Si), which leaves", "length_ang": 3.013, "bond_order": 0.07, "charge": -0.89, "hydrogen_bonds_accepted": 1}, {"atoms": "Sc6–O7", "group": "OH", "length_ang": 2.068, "bond_order": 0.54, "charge": -0.91, "hydrogen_bonds_accepted": 1, "angle_from_the_leaving_atom": 74}, {"atoms": "Sc6–O8", "group": "OH", "length_ang": 2.042, "bond_order": 0.59, "charge": -0.91, "hydrogen_bonds_accepted": 1, "angle_from_the_leaving_atom": 82}, {"atoms": "Sc6–O9", "group": "OH", "length_ang": 2.061, "bond_order": 0.54, "charge": -0.92, "hydrogen_bonds_accepted": 1, "angle_from_the_leaving_atom": 79}, {"atoms": "Sc6–F10", "group": "F", "length_ang": 1.931, "bond_order": 0.66, "charge": -0.62, "hydrogen_bonds_accepted": 0, "angle_from_the_leaving_atom": 176}, {"atoms": "Sc6–O11", "group": "OH₂", "length_ang": 2.265, "bond_order": 0.28, "charge": -0.74, "hydrogen_bonds_accepted": 0, "angle_from_the_leaving_atom": 81}]}, {"point": "the products' complex", "molecules": "ScH₇O₅F⁻ + SiH₄O₄ + H₂O", "free_energy_at_25_C_kJ_per_mol": {"ωB97M-V": -45.5, "PBE0-D3(BJ)": -38.2, "r²SCAN-D4": -55.0, "LC-ωPBE-D3(BJ)": -35.8, "ωB97M-V in C-PCM": -67.8}, "energy_without_thermal_terms_by_ωB97M-V_kJ_per_mol": -131.1, "centre": "Sc6", "centre's_charge": 1.35, "centre's_neighbours": [{"atoms": "Sc6–O5", "group": "OH(Si), which leaves", "length_ang": 3.984, "bond_order": 0, "charge": -0.98, "hydrogen_bonds_accepted": 0}, {"atoms": "Sc6–O7", "group": "OH", "length_ang": 2.035, "bond_order": 0.61, "charge": -0.89, "hydrogen_bonds_accepted": 1}, {"atoms": "Sc6–O8", "group": "OH", "length_ang": 2.041, "bond_order": 0.61, "charge": -0.89, "hydrogen_bonds_accepted": 1}, {"atoms": "Sc6–O9", "group": "OH", "length_ang": 2.113, "bond_order": 0.45, "charge": -0.88, "hydrogen_bonds_accepted": 2}, {"atoms": "Sc6–F10", "group": "F", "length_ang": 1.979, "bond_order": 0.58, "charge": -0.66, "hydrogen_bonds_accepted": 0}, {"atoms": "Sc6–O12", "group": "OH₂", "length_ang": 2.312, "bond_order": 0.26, "charge": -0.74, "hydrogen_bonds_accepted": 0}, {"atoms": "Sc6–O13", "group": "OH₂", "length_ang": 2.306, "bond_order": 0.26, "charge": -0.71, "hydrogen_bonds_accepted": 0}]}], "barrier": {"at_25_C_kJ_per_mol": {"ωB97M-V": 46.6, "PBE0-D3(BJ)": 37.9, "r²SCAN-D4": 37.9, "LC-ωPBE-D3(BJ)": 42.5, "ωB97M-V in C-PCM": 45.6}, "range_over_the_methods_kJ_per_mol": 8.7, "that_range_as_percent_of_ωB97M-V's_barrier": 19, "by_ωB97M-V_it_runs": "from intermediate 1 to saddle 3", "its_parts_by_ωB97M-V_kJ_per_mol": {"energy_in_a_vacuum": 12.0, "the_continuum": 28.0, "zero_point_energy": -0.9, "thermal_enthalpy": -5.7, "minus_T_times_entropy": 13.2}, "the_same_rise_by_the_structures'_B3LYP-D4_kJ_per_mol": 41.8}, "rates": [{"celsius": 25, "barrier_by_ωB97M-V_kJ_per_mol": 46.6, "log10_of_the_rate_per_second_with_1_mol_per_L_of_etchant": {"ωB97M-V": 4.6, "PBE0-D3(BJ)": 6.2, "r²SCAN-D4": 6.2, "LC-ωPBE-D3(BJ)": 5.3, "ωB97M-V in C-PCM": 4.8}}, {"celsius": 80, "barrier_by_ωB97M-V_kJ_per_mol": 48.9, "log10_of_the_rate_per_second_with_1_mol_per_L_of_etchant": {"ωB97M-V": 5.6, "PBE0-D3(BJ)": 6.9, "r²SCAN-D4": 6.9, "LC-ωPBE-D3(BJ)": 6.2, "ωB97M-V in C-PCM": 5.8}}], "another_path": {"mechanism": "binding first: the metal takes a new group, beside its waters or in place of one, and the bond breaks afterwards", "points": ["the reactants' complex", "saddle 1", "intermediate 1", {"point": "saddle 4", "what": "Between the two ends of its descents, Sc6–O5 breaks.", "unstable_mode_per_cm": "78i", "that_mode_mostly_changes": ["O5–Sc6"], "free_energy_at_25_C_kJ_per_mol": {"ωB97M-V": -9.9, "PBE0-D3(BJ)": -12.4, "r²SCAN-D4": -26.6, "LC-ωPBE-D3(BJ)": -4.5, "ωB97M-V in C-PCM": -30.0}, "energy_without_thermal_terms_by_ωB97M-V_kJ_per_mol": -107.2, "centre": "Sc6", "centre's_charge": 1.43, "centre's_neighbours": [{"atoms": "Sc6–O5", "group": "O(Si), which leaves", "length_ang": 3.075, "bond_order": 0.07, "charge": -1.05, "hydrogen_bonds_accepted": 2}, {"atoms": "Sc6–O7", "group": "OH₂", "length_ang": 2.203, "bond_order": 0.31, "charge": -0.78, "hydrogen_bonds_accepted": 0, "angle_from_the_leaving_atom": 53}, {"atoms": "Sc6–O8", "group": "OH", "length_ang": 2.014, "bond_order": 0.64, "charge": -0.9, "hydrogen_bonds_accepted": 1, "angle_from_the_leaving_atom": 82}, {"atoms": "Sc6–O9", "group": "OH", "length_ang": 2.003, "bond_order": 0.64, "charge": -0.91, "hydrogen_bonds_accepted": 1, "angle_from_the_leaving_atom": 87}, {"atoms": "Sc6–F10", "group": "F", "length_ang": 1.92, "bond_order": 0.68, "charge": -0.61, "hydrogen_bonds_accepted": 0, "angle_from_the_leaving_atom": 161}, {"atoms": "Sc6–O11", "group": "OH₂", "length_ang": 2.248, "bond_order": 0.29, "charge": -0.74, "hydrogen_bonds_accepted": 0, "angle_from_the_leaving_atom": 81}]}, "the products' complex"], "barrier_at_25_C_kJ_per_mol": {"ωB97M-V": 54.0, "PBE0-D3(BJ)": 42.1, "r²SCAN-D4": 42.4, "LC-ωPBE-D3(BJ)": 49.4, "ωB97M-V in C-PCM": 56.9}}, "net_reaction": {"about": "That bond's reaction with the neutral reagent, between separate molecules in the continuum with no explicit water, each at 1 mol/L but for water, which is pure. Against eight measured equilibria, ωB97M-V's net reactions are 28 kJ/mol (109%) too favourable for the four in which HF replaces a borate's OH, and 6 (47%) off on average for the rest. Against the NBS tables (Wagman et al., J. Phys. Chem. Ref. Data 11, Suppl. 2, 1982), ωB97M-V in SMD hydrates a lone HF 14 kJ/mol (43%) too weakly, and a water 4 kJ/mol (16%) too strongly, which by itself makes the side with HF too high.", "smiles": "F + O[Si](O)(O)[O][Sc]([OH])([OH])<-[OH2] >> O[Si](O)(O)O + [OH][Sc]([OH])(<-[OH2])[F]", "free_energy_at_25_C_kJ_per_mol": {"ωB97M-V": -47.8, "PBE0-D3(BJ)": -45.4, "r²SCAN-D4": -49.4, "LC-ωPBE-D3(BJ)": -49.5, "CCSD(T)": -42.9, "ωB97M-V in C-PCM": -39.5}, "energy_without_thermal_terms_by_ωB97M-V_kJ_per_mol": -34.9}, "starts_in_the_search": 11019, "series": ["M(OH)₂(H₂O)–OSi(OH)₃, in which what changes is the element M", "Sc(OH)₂(H₂O)–OSi(OH)₃ with each etchant"], "structures_ang": {"the separate cluster": ["O -0.132 0.197 2.012", "Si 0.941 1.092 1.107", "O 0.708 2.700 1.350", "O 2.470 0.918 1.681", "O 0.716 0.595 -0.393", "Sc -0.360 -0.673 -1.479", "O 0.755 -2.048 -2.282", "O -1.607 0.225 -2.665", "O -1.371 -1.436 0.277", "H -0.171 0.307 2.974", "H -0.132 3.085 1.061", "H 2.876 0.041 1.634", "H 0.630 -2.492 -3.133", "H -1.900 -0.051 -3.544", "H -2.337 -1.528 0.316", "H -1.086 -0.931 1.083"], "the reactants' complex": ["O -1.408 -0.051 2.761", "Si -0.888 -1.350 1.901", "O 0.618 -1.826 2.388", "O -1.920 -2.538 2.423", "O -0.926 -1.102 0.319", "Sc -0.317 0.030 -1.216", "O 1.397 -1.043 -1.526", "O -1.541 -0.613 -2.645", "O 0.914 1.385 0.152", "F -0.943 2.263 1.706", "O -1.794 1.664 -0.625", "O 0.413 1.610 -2.711", "O 2.561 -0.770 0.793", "H -1.235 0.854 2.375", "H 1.375 -1.485 1.851", "H -1.701 -3.446 2.169", "H 1.945 -0.841 -2.297", "H -1.671 -0.195 -3.506", "H 0.337 1.776 0.867", "H 1.611 0.852 0.588", "H -2.720 1.382 -0.641", "H -1.605 1.970 0.314", "H 0.528 1.330 -3.633", "H 1.227 2.084 -2.479", "H 3.505 -0.983 0.820", "H 2.238 -0.958 -0.148"], "saddle 1": ["O 1.871 -0.206 -1.980", "Si 1.664 -1.480 -0.961", "O 3.151 -2.194 -0.959", "O 0.578 -2.575 -1.551", "O 1.157 -0.970 0.485", "Sc -0.707 -0.287 0.991", "O 0.164 1.765 1.168", "O -1.545 -1.603 -0.271", "O -2.609 0.861 0.797", "F -0.073 1.381 -1.329", "O -0.909 -0.833 2.850", "O 2.682 0.840 1.797", "O -2.597 1.556 -1.762", "H 1.163 0.482 -1.830", "H 3.225 -3.058 -0.529", "H -0.329 -2.361 -1.190", "H 0.192 1.900 0.179", "H -2.429 -1.488 -0.644", "H -2.704 1.636 1.373", "H -2.746 1.190 -0.139", "H -1.531 -1.480 3.210", "H 2.257 0.090 1.303", "H 3.397 1.151 1.222", "H 1.107 1.674 1.447", "H -2.831 2.471 -1.978", "H -1.597 1.538 -1.702"], "intermediate 1": ["O 0.385 1.896 2.273", "Si 1.121 0.571 1.632", "O 2.718 0.985 1.792", "O 0.842 -0.778 2.536", "O 0.664 0.293 0.116", "Sc -0.695 -1.060 -0.737", "O 1.250 -2.103 -1.461", "O -0.613 -2.260 0.930", "O -2.315 0.044 -0.220", "F -1.607 -2.344 -1.931", "O -0.408 0.150 -2.672", "O 1.576 1.785 -1.857", "O -2.203 2.037 1.480", "H -0.574 1.988 2.029", "H 3.365 0.288 1.613", "H 0.268 -1.434 2.026", "H 2.027 -1.917 -0.911", "H -1.454 -2.547 1.312", "H -2.295 1.268 0.831", "H 1.298 1.303 -1.023", "H -0.203 -0.363 -3.468", "H 0.318 0.819 -2.578", "H 1.308 2.706 -1.725", "H 1.222 -3.070 -1.548", "H -2.820 1.840 2.200", "H -3.176 -0.097 -0.637"], "saddle 2": ["O 0.150 1.662 2.542", "Si 1.067 0.568 1.750", "O 2.574 1.222 1.860", "O 1.025 -0.921 2.406", "O 0.573 0.401 0.193", "Sc -0.624 -1.210 -0.847", "O 1.405 -1.764 -1.806", "O -0.013 -2.483 0.653", "O -2.265 -0.470 0.077", "F -1.526 -2.531 -1.969", "O -0.552 0.220 -2.489", "O 0.570 2.138 -1.547", "O -2.421 1.480 1.818", "H -0.824 1.640 2.319", "H 3.321 0.667 1.594", "H 0.637 -1.627 1.773", "H 1.704 -1.175 -2.516", "H 0.574 -3.218 0.425", "H -2.395 0.739 1.129", "H 0.651 1.236 -0.492", "H -1.410 0.458 -2.868", "H -0.015 1.214 -2.135", "H 1.445 2.239 -1.951", "H 2.160 -1.847 -1.202", "H -2.694 2.271 1.330", "H -3.117 -0.910 -0.047"], "intermediate 2": ["O 2.115 1.432 2.508", "Si 1.111 0.305 1.878", "O 1.913 -1.108 2.017", "O -0.342 0.346 2.608", "O 0.778 0.542 0.266", "Sc -0.549 -1.054 -0.870", "O 0.787 -0.878 -2.436", "O 0.595 -2.397 0.173", "O -1.867 -0.577 0.738", "F -1.798 -2.297 -1.694", "O -1.507 0.776 -1.851", "O 2.607 0.772 -1.607", "O -3.007 1.717 0.182", "H 1.764 2.319 2.680", "H 1.502 -1.764 1.360", "H -1.058 -0.025 1.983", "H 1.987 0.096 -2.046", "H 0.188 -3.234 0.438", "H -2.640 0.840 0.517", "H 3.423 0.289 -1.409", "H -2.054 1.313 -1.220", "H -0.905 1.392 -2.293", "H 1.555 0.713 -0.349", "H 0.451 -0.622 -3.307", "H -2.585 2.395 0.730", "H -2.466 -1.290 1.005"], "saddle 3": ["O -2.596 -0.731 -0.113", "Si -1.359 -1.757 0.148", "O -0.781 -2.492 -1.189", "O -1.837 -2.999 1.108", "O -0.179 -0.818 0.815", "Sc 0.495 1.158 -1.357", "O -1.502 1.466 -0.916", "O 0.047 -0.432 -2.557", "O 2.361 0.421 -0.884", "F 0.890 2.534 -2.653", "O 0.823 2.477 0.454", "O 2.361 -1.473 0.883", "O -0.490 1.302 2.473", "H -2.262 0.184 -0.431", "H -0.412 -1.790 -1.821", "H -2.274 -2.789 1.946", "H -1.721 2.188 -0.310", "H -0.654 -0.274 -3.207", "H 2.873 0.110 -1.644", "H 2.809 -1.166 1.686", "H 1.748 2.584 0.723", "H 0.339 2.153 1.264", "H 2.464 -0.722 0.204", "H 0.755 -1.167 0.924", "H -1.423 1.563 2.516", "H -0.477 0.470 1.937"], "the products' complex": ["O 2.719 1.296 3.518", "Si 1.907 0.714 2.212", "O 2.058 -0.908 2.326", "O 0.341 1.184 2.303", "O 2.605 1.297 0.851", "Sc -0.075 -0.929 -1.079", "O 1.276 0.581 -1.259", "O 1.022 -2.044 0.232", "O -1.127 0.017 0.490", "F 0.367 -2.044 -2.654", "O -2.412 1.979 -0.719", "O -1.365 0.296 -2.556", "O -1.904 -2.334 -1.025", "H 2.745 2.256 3.644", "H 1.677 -1.412 1.529", "H -0.268 0.757 1.610", "H -1.838 1.009 -2.053", "H 1.616 -2.712 -0.139", "H -2.120 -2.791 -1.854", "H -2.051 -0.193 -3.036", "H -1.914 2.802 -0.604", "H -1.937 1.297 -0.151", "H 2.115 1.065 -0.009", "H 1.082 1.318 -1.855", "H -2.745 -1.981 -0.694", "H -1.775 -0.517 0.972"], "saddle 4": ["O 2.575 0.748 2.660", "Si 1.176 0.322 1.868", "O 0.779 -1.177 2.432", "O 0.134 1.468 2.440", "O 1.270 0.340 0.273", "Sc -0.809 -1.537 -0.996", "O 1.336 -1.409 -1.482", "O -0.292 -2.713 0.555", "O -2.202 -0.548 0.050", "F -1.640 -2.769 -2.212", "O -0.906 0.144 -2.486", "O 0.281 2.156 -1.253", "O -1.833 2.041 0.621", "H 3.297 0.104 2.627", "H 0.367 -1.792 1.754", "H -0.613 1.704 1.834", "H 1.561 -1.012 -2.337", "H 0.322 -3.445 0.396", "H -2.024 1.087 0.389", "H 0.754 1.508 -0.623", "H -1.805 0.398 -2.748", "H -0.471 0.979 -2.143", "H 0.963 2.717 -1.651", "H 1.506 -0.680 -0.756", "H -1.212 2.326 -0.079", "H -2.513 -0.961 0.869"]}, "run_times": ["search by a learned potential (OrbMol-v2) plus a model of solvation (26 atoms): 988 s on 32 vCPUs (AMD EPYC).", "convergence of saddles, with the descents to their ends, by B3LYP-D4 in C-PCM water, in PySCF, 4 runs (26 atoms): 571 to 905 s each on 8 vCPUs (AMD EPYC, Intel Xeon).", "relaxation of the lowest candidates by B3LYP-D4 in C-PCM water, in PySCF, 7 runs (16 to 26 atoms): 260 to 607 s each on 8 vCPUs (AMD EPYC, Intel Xeon).", "search by a learned potential (OrbMol-v2) plus a model of solvation, 5 runs (10 to 26 atoms): 97 to 1,607 s each on 16 vCPUs (AMD EPYC, Intel Xeon).", "vibrations by B3LYP-D4 in C-PCM water, in PySCF, 8 runs (26 atoms): 455 to 754 s each on 32 vCPUs (AMD EPYC, Intel Xeon).", "def2-TZVPD single points in PySCF, in four functionals in SMD water, and in ωB97M-V also in C-PCM and a vacuum, 10 runs (26 atoms): 588 to 774 s each on 8 vCPUs (AMD EPYC, Intel Xeon).", "vibrations by B3LYP-D4 in C-PCM water, in PySCF (16 atoms): 265 s on 16 vCPUs (Intel Xeon).", "relaxation of the lowest candidates by B3LYP-D4 in C-PCM water, in PySCF, 4 runs (2 to 10 atoms): 12 to 149 s each on 4 vCPUs (AMD EPYC, Intel Xeon).", "vibrations by B3LYP-D4 in C-PCM water, in PySCF, 4 runs (2 to 10 atoms): 7 to 95 s each on 4 vCPUs (AMD EPYC, Intel Xeon).", "search by a learned potential (OrbMol-v2) plus a model of solvation, 3 runs (2 to 9 atoms): 11 to 259 s each on 4 vCPUs (AMD EPYC).", "def2-TZVPD single points in PySCF, in four functionals in SMD water, and in ωB97M-V also in C-PCM and a vacuum, 5 runs (2 to 16 atoms): 11 to 438 s each on 4 vCPUs (AMD EPYC, Intel Xeon)."]}